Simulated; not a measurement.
{"formula": "HoRh", "space_group": "Pm-3m", "property": "relaxed structure and ground state", "method": {"name": "PBEsol", "program": "our DFT code", "in_general": "The crystal is relaxed with density functional theory in our DFT code, a plane-wave PAW code, using PBEsol, a GGA functional, with spin. DFT starts from a learned potential's guess (PET-MAD or PET-OMat) where that lies near the starting structure, and from the starting structure too where the guess goes far. A few collinear magnetic orders are tried wherever a moment survives, and the relaxation keeps the starting symmetry unless such an order lowers it. All this is at 0 K, for perfectly ordered crystals, without zero-point energy, spin–orbit coupling, a Hubbard U or long-range dispersion forces.", "caveats": ["Holding 4f in the core can leave false steps in formation energy against La and Lu, which keep it in the valence. We haven't measured them in PBEsol. A frozen 4f shell overstates the lanthanides' contraction. In our r²SCAN tests against measured cells, insulators' volumes were typically 2% too large with Pr or Nd and 1 to 2% too small with Dy to Tm, against 0.5% too large with Y, La or Lu.", "Our PAW files hold the 4f electrons of Ho in the core, as those of a trivalent ion, so its 4f moments and levels are left out unless a method treats that shell by name."]}, "notes": ["Ho is calculated as trivalent, with its 4f electrons held in the core, so their moment and levels are left out. Its PAW file is pslibrary's, regenerated by Quantum ESPRESSO 7.5's atomic code with an added f projector that was set by agreement with VASP.", "Holding 4f in the core can leave false steps in formation energy against La and Lu, which keep it in the valence. We haven't measured them in PBEsol. A frozen 4f shell overstates the lanthanides' contraction. In our r²SCAN tests against measured cells, insulators' volumes were typically 2% too large with Pr or Nd and 1 to 2% too small with Dy to Tm, against 0.5% too large with Y, La or Lu."], "values": {"volume_Å3_per_atom": 18.88, "density_g_per_cm3": 11.78, "formation_energy_eV_per_atom": -0.871, "band_gap_eV": 0.0, "magnetic_order_without_4f_moments": "none"}, "structure": {"cell": {"a": 3.355}, "sites": [["Ho", "1a", 0, 0, 0], ["Rh", "1b", 0.5, 0.5, 0.5]], "relaxed_in": "PBEsol", "starting_structure": "a measured one from the Crystallography Open Database", "before_relaxation": {"space_group": "Pm-3m", "cell": {"a": 3.377}, "sites": [["Ho", "1a", 0, 0, 0], ["Rh", "1b", 0.5, 0.5, 0.5]]}}, "measured": ["Measured at an unlisted temperature: a = 3.377 Å (Chamard-Bois et al., Solid State Communications 10, 685, 1972; COD 1523385). The relaxed volume is 1.9% smaller."], "notes_on_the_results": {"notes": ["Relaxed HoRh: space group Pm-3m, 2 atoms in the primitive cell, 18.88 Å³ per atom, 11.78 g/cm³", "Neighbours: Ho has 8 Rh at 2.91 Å and 6 Ho at 3.35 Å. Rh has 8 Ho at 2.91 Å and 6 Rh at 3.35 Å.", "Formation energy: −0.871 eV per atom, from hcp Ho (space group P6_3/mmc) and fcc Rh (space group Fm-3m).", "Magnetism: no moments. No lower state came from starting with parallel spins. Ho's 4f moment is left out, since its 4f electrons are held in the core.", "Band gap (PBEsol): none, so it is a metal. The density of states at the Fermi level, averaged over about 0.1 eV, is 0.46 per eV per atom."]}, "run_times": {"this_calculation": ["Our DFT code, PBEsol single point, 4 runs (2 atoms): from 1 s (1,458 k-points, light settings) to 3 s (1,458 k-points, spin-polarised, light settings) on 4 vCPUs, summing to 8 s.", "Our DFT code, PBEsol relaxation, 2 runs (2 atoms): 6 s (5,488 k-points, 4 steps) and 7 s (2,916 k-points, 7 steps) on 4 vCPUs (AMD EPYC).", "Our DFT code, PBEsol single point with band energies (2 atoms, 1,372 k-points, bands at 204 k-points): 4 s on 4 vCPUs (AMD EPYC).", "Together these used 1.7 vCPU-minutes."]}}